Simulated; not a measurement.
{"formula": "Ca12Al14O33", "space_group": "I-4", "property": "the electronic and static permittivities, Born charges and optical vibrations at Γ", "method": {"name": "the dielectric response, starting from the crystal as relaxed in HSE06", "program": "our DFT code", "run_in": "HSE06", "as_run": ["Our DFT code calculated the response to a field and the vibrations at Γ by perturbation theory in HSE06, for the relaxed crystal. The force constants come from a coarser k-mesh than usual, and are corrected by the change that r²SCAN shows between the two."], "by_quantity": ["birefringence: HSE06, of the electrons alone, at long wavelengths; in size", "refractive index: HSE06, of the electrons alone, at long wavelengths"], "in_general": "Perturbation theory gives the electronic permittivity and, except in most magnets, the Born charges. Where it can't take the ground state's functional, another stands in. Harmonic vibrations give the ions' part. Against measurements, r²SCAN's electronic permittivity was typically 5% off (HSE06's 2%), at worst 31% high or 66% low, and the top frequency 3%. Across 120 crystals, r²SCAN's static permittivity was typically 4% off below 20, and 21% above. Our DFT code gives the electrons' response and force constants. A repeat uses VASP. Our own scripts take slopes where runs give only forces or Berry phases, impose symmetry and sum rules, find the modes, and apply Gonze and Lee's formulas.", "caveats": ["The real crystal has an extra oxide ion in a sixth of its cages, at random. This is an ordered model of it."]}, "notes": ["Our DFT code calculated the response to a field and the vibrations at Γ by perturbation theory in HSE06, for the relaxed crystal. The force constants come from a coarser k-mesh than usual, and are corrected by the change that r²SCAN shows between the two."], "caution": "Some of these results are doubtful; see the notes after them.", "values": {"electronic_permittivity": 2.58, "static_permittivity": null, "refractive_index": 1.605, "birefringence": 0.005, "lowest_optical_vibration_at_Γ_in_cm⁻¹": 41, "highest_vibration_at_Γ_without_the_longitudinal_shift_in_cm⁻¹": 933, "highest_vibration_at_Γ_with_the_longitudinal_shift_in_cm⁻¹": 935}, "structure": {"cell": {"a": 12.01, "c": 11.91}, "sites": [["Ca", "4e", 0, 0, 0.3224], ["Ca", "4f", 0, 0.5, 0.5142], ["Ca", "8g", 0.1115, 0.2468, 0.123], ["Ca", "8g", 0.1353, 0.7538, 0.6234], ["Al", "2a", 0, 0, 0], ["Al", "2c", 0, 0.5, 0.25], ["Al", "8g", 0.0167, 0.7694, 0.8568], ["Al", "8g", 0.0181, 0.7303, 0.3927], ["Al", "8g", 0.1259, 0.2504, 0.6256], ["O", "2b", 0, 0, 0.5], ["O", "8g", 0.0353, 0.1924, 0.7233], ["O", "8g", 0.0371, 0.3081, 0.5251], ["O", "8g", 0.0577, 0.5972, 0.341], ["O", "8g", 0.0594, 0.8934, 0.9207], ["O", "8g", 0.0671, 0.3177, 0.9364], ["O", "8g", 0.0693, 0.1943, 0.3073], ["O", "8g", 0.1474, 0.7116, 0.8164], ["O", "8g", 0.1534, 0.7796, 0.4271]], "relaxed_in": "HSE06", "starting_structure": "a calculated one from the Alexandria database"}, "notes_on_the_results": {"notes": ["Electronic permittivity ε∞, with the ions held: 2.57 in the plane of a and b and 2.59 along c, with a mean of 2.58. Well below the gap and above the vibrations, the mean gives a refractive index of 1.605, and the birefringence is 0.005, with the higher index for a field along c.", "Born charges in e, as means over directions, with their range over an element's sites: Ca +2.17 to +2.26, Al +2.44 to +2.56, O −2.17 to −1.83.", "The static permittivity is too unsure to count as a result. It rests on a polar vibration so soft, at 41 cm⁻¹, that a small error in the forces would change it by more than a fifth. As calculated, the static permittivity would be 18.1 in the plane of a and b and 6.73 along c, with a mean of 14.3. The polar vibrations' mean frequency, weighted by what each adds and taken over inverse squares, is only roughly 52 cm⁻¹.", "Optical vibrations at Γ, without the longitudinal shift, run from 41 to 933 cm⁻¹, and number 174. The lowest one's kinetic energy is 76% O and 19% Ca, and the highest one's 74% O and 26% Al. With the field that a long polar wave brings, the highest frequency in any direction is 935 cm⁻¹."], "on_the_method": {"caveats": ["The static permittivity is too unsure to count as a result. It rests on a polar vibration so soft, at 41 cm⁻¹, that a small error in the forces would change it by more than a fifth."]}}, "run_times": {"this_calculation": ["Our DFT code, HSE06 DFPT Γ-point phonons with their ground state (59 atoms, 4 k-points): 22 min on 32 vCPUs (AMD EPYC).", "Our DFT code, r²SCAN DFPT Γ-point phonons with their ground state, 2 runs (59 atoms): 81 s (4 k-points) and 7.4 min (3×3×3 k-mesh) on 16 vCPUs (AMD EPYC).", "Our DFT code, HSE06 single point (59 atoms, 2×2×2 k-mesh): 1.9 min on 16 vCPUs (Intel Xeon).", "Our DFT code, HSE06 DFPT permittivity and Born charges with their ground state (59 atoms, 2×2×2 k-mesh): 22 min on 32 vCPUs (AMD EPYC).", "Together these used 26 vCPU-hours."]}}